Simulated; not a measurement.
{"material": "amorphous As₂₇In₁₈Ge₁₀Se₄₅", "family": "selector and phase-change alloys", "design": {"base": "Se", "second": "As", "second_percent": 27, "third": "In", "third_percent": 18, "fourth": "Ge", "fourth_percent": 10}, "nominal_atomic_percent": {"As": 27.0, "Ge": 10.0, "In": 18.0, "Se": 45.0}, "method": "One cell of this glass, which learned potentials quenched from the melt and DFT then relaxed. One cell's values scatter about the glass's. The melts were cooled under a load, which was chosen to bring six trial glasses near their measured densities. So fast a quench leaves more disorder than a real glass has, and the composition may really crystallise or unmix. VASP then calculated the cells in r²SCAN+rVV10 at one k-point, without spin. A cell counts as relaxed if no force is over 0.15 eV/Å. A learned potential proposes how the ions follow a strain or a field, and directions in which it slides are pinned. That can leave one cell's modulus a fifth too high. The moduli are Voigt's averages, an upper bound. Neighbours are counted within 0.4 Å of the sum of their covalent radii but not across four-membered rings, and their means are over the atoms. The mean bond length averages each kind of bond's median. The formation energy is from the elements' crystals and molecules, whose runs had their own cutoff and k-meshes, with no correction. The electrons' responses are plain r²SCAN's. The spectrum is of independent electrons on a finer mesh, with the empty bands raised by HSE06's shift. Tauc's line is fitted where α is 100,000 to 400,000 per cm. The index is at 1550 nm, from that spectrum alone. The index leaves out the defects' absorption, below the Tauc gap or under 0.25 eV in r²SCAN. A nearly gapless cell's index can be a fifth from the others'.", "check_against_measurements": {"summary": "Against measurements on chalcogenide films and glasses, this method's mean error, and its root-mean-square error in a change, were: density 3% low and 4% (32 cases, and 1 with no value); Young's modulus 14% low and 20% (32 cases); index 7% high and 11% (18 cases); dielectric constant κ 4% high and 24% (8 cases, and 2 with no value); Tauc gap 22% low and 29% (27 cases). Over amorphous materials of all sorts, they were 1% high and 2% for 50 bond lengths, and 1% high and 13% for 53 coordination numbers. Between like materials the Tauc gap did no better than predicting no change. There were too few cases to judge dielectric constant κ. No formation energy or thermal conductivity was compared.", "properties": {"density": {"bar": "met", "least_change_taken_as_resolved": "10%"}, "Young's modulus": {"bar": "missed, with an error in a change of 20%, against a bar of 13% and 44% for predicting no change", "least_change_taken_as_resolved": "22%"}, "refractive index": {"bar": "missed, with an error in a change of 11%, against a bar of 3.5% and 22% for predicting no change", "least_change_taken_as_resolved": "13%"}, "mean bond length": {"bar": "missed, with an error in a change of 2.7% among films, against a bar of 2% and 22% for predicting no change", "least_change_taken_as_resolved": "4%"}, "mean coordination number": {"bar": "missed, with an error in a change of 13% (15% among films), against a bar of 10% and 69% for predicting no change", "least_change_taken_as_resolved": "17%"}}, "failed": {"Tauc gap, between like materials": "an error in a change of 29%, against a bar of 9% and 24% for predicting no change"}}, "atoms_in_the_cell": {"As": 26, "Ge": 10, "In": 18, "Se": 44}, "density_g_per_cm3": 5.08, "youngs_modulus_gpa": 31.141, "mean_coordination": 3.102, "mean_bond_length_angstrom": 2.565, "formation_energy_ev_per_atom": -0.237, "refractive_index": 3.334, "tauc_gap_ev": 1.008, "bulk_modulus_gpa": 23.876, "shear_modulus_gpa": 12.14, "hse06_gap_between_levels_at_gamma_ev": 0.508, "failures": ["It gave no response to a field. Its gap in r²SCAN is under 0.25 eV, which is too narrow for a finite field."], "structure_from_the_learned_potential": {"cubic_cell_side_angstrom": 13.792, "positions_angstrom": {"As": [[5.669, 13.123, 1.464], [3.404, 13.594, 9.607], [4.943, 5.85, 6.867], [4.694, 12.377, 7.9], [10.76, 9.01, 5.993], [7.848, 4.178, 0.327], [1.751, 7.771, 6.102], [2.161, 1.191, 3.548], [1.715, 4.58, 4.404], [8.022, 0.552, 13.104], [8.417, 1.958, 1.245], [4.481, 5.057, 12.428], [6.539, 1.273, 2.703], [9.794, 4.854, 10.717], [2.516, 10.938, 2.874], [1.082, 3.595, 10.274], [10.065, 4.024, 13.066], [1.914, 10.443, 8.215], [0.182, 2.658, 4.289], [9.788, 1.845, 11.876], [13.441, 4.222, 12.213], [3.308, 9.73, 6.28], [3.123, 13.436, 5.263], [3.655, 3.195, 3.765], [1.687, 11.335, 5.157], [6.559, 3.712, 12.068]], "Ge": [[7.155, 11.31, 2.382], [12.126, 5.699, 10.668], [11.162, 4.68, 7.057], [6.308, 11.178, 9.566], [8.87, 11.318, 9.898], [4.424, 12.372, 3.458], [0.963, 13.718, 9.1], [6.459, 0.328, 7.4], [2.618, 8.659, 2.099], [4.351, 3.543, 6.046]], "In": [[8.357, 7.958, 8.326], [10.145, 8.383, 12.171], [1.398, 5.207, 1.85], [5.656, 6.336, 1.872], [0.825, 11.957, 1.151], [11.615, 12.239, 11.88], [3.453, 1.291, 0.721], [8.369, 8.042, 3.577], [8.002, 3.512, 8.096], [11.376, 1.109, 2.066], [3.061, 11.71, 11.442], [13.1, 7.848, 0.035], [8.438, 0.317, 4.312], [4.851, 8.77, 11.901], [4.506, 2.629, 9.487], [11.444, 10.92, 2.748], [11.967, 12.234, 7.965], [10.368, 4.437, 2.924]], "Se": [[13.382, 2.982, 1.956], [4.082, 4.387, 0.929], [9.282, 10.87, 12.291], [8.338, 9.32, 5.871], [7.491, 9.219, 1.42], [13.591, 1.591, 10.377], [10.651, 7.142, 0.564], [0.425, 7.812, 2.518], [7.395, 5.689, 3.675], [8.97, 5.791, 6.937], [2.851, 2.505, 7.5], [8.384, 13.026, 6.674], [6.086, 11.061, 4.514], [10.427, 2.542, 7.726], [2.598, 9.346, 10.377], [10.278, 9.695, 8.888], [1.695, 13.298, 12.986], [6.237, 6.937, 13.17], [5.808, 5.024, 8.995], [12.154, 5.241, 5.038], [11.399, 11.249, 5.608], [12.573, 10.563, 0.232], [4.086, 7.55, 3.522], [0.031, 0.034, 6.963], [11.577, 0.79, 13.167], [11.031, 8.418, 3.589], [8.5, 6.853, 10.844], [1.083, 5.94, 13.07], [2.845, 6.452, 7.844], [9.321, 12.4, 2.323], [5.846, 1.477, 12.62], [13.09, 13.039, 2.989], [0.241, 8.83, 7.68], [6.891, 1.373, 9.507], [10.165, 13.315, 9.622], [10.55, 1.805, 4.411], [12.908, 5.555, 8.427], [12.56, 8.055, 11.12], [2.677, 9.049, 13.574], [3.015, 2.841, 11.652], [5.698, 11.349, 11.949], [13.585, 11.702, 10.121], [5.982, 8.823, 9.131], [6.534, 2.408, 6.028]]}}, "structure_relaxed_by_dft": {"cubic_cell_side_angstrom": 13.9, "positions_angstrom": {"As": [[5.703, 13.239, 1.589], [3.476, 13.721, 9.778], [4.987, 5.963, 6.838], [4.718, 12.293, 8.204], [10.843, 8.821, 5.826], [8.001, 4.22, 0.355], [1.665, 7.852, 6.226], [2.16, 1.177, 3.562], [1.798, 4.624, 4.332], [8.128, 0.564, 13.297], [8.472, 2.009, 1.335], [4.633, 5.12, 12.465], [6.613, 1.274, 2.829], [9.924, 4.85, 10.861], [2.457, 11.062, 2.87], [1.176, 3.575, 10.291], [10.217, 3.998, 13.222], [2.058, 10.584, 8.354], [0.218, 2.713, 4.29], [9.906, 1.781, 12.028], [13.618, 4.275, 12.24], [3.275, 9.816, 6.351], [2.991, 13.523, 5.37], [3.714, 3.183, 3.715], [1.6, 11.396, 5.165], [6.731, 3.757, 12.133]], "Ge": [[7.207, 11.483, 2.499], [12.236, 5.784, 10.769], [11.233, 4.761, 7.178], [6.315, 11.199, 9.779], [8.892, 11.395, 9.96], [4.395, 12.473, 3.566], [1.03, 13.67, 9.295], [6.115, 0.304, 6.976], [2.556, 8.761, 2.137], [4.609, 3.63, 5.939]], "In": [[8.388, 8.02, 8.324], [10.122, 8.422, 12.299], [1.36, 5.263, 1.8], [5.578, 6.471, 1.862], [0.705, 12.182, 1.221], [11.641, 12.34, 11.942], [3.619, 1.392, 0.737], [8.249, 8.144, 3.546], [7.985, 3.478, 7.959], [11.396, 1.232, 2.139], [3.13, 11.88, 11.669], [13.178, 7.969, 0.021], [8.544, 0.317, 4.488], [4.882, 8.843, 12.05], [4.595, 2.662, 9.426], [11.565, 10.896, 2.82], [12.094, 12.007, 8.014], [10.369, 4.609, 3.086]], "Se": [[13.381, 3.169, 2.001], [4.121, 4.485, 0.851], [9.33, 10.945, 12.355], [8.458, 9.459, 5.829], [7.412, 9.432, 1.408], [13.836, 1.539, 10.513], [10.744, 7.118, 0.544], [0.362, 7.831, 2.507], [7.292, 5.773, 3.651], [9.06, 5.867, 6.943], [3.09, 2.487, 7.347], [8.31, 13.117, 6.779], [6.09, 11.172, 4.605], [10.506, 2.663, 7.965], [2.634, 9.516, 10.548], [10.263, 9.771, 8.896], [1.767, 13.477, 13.206], [6.331, 7.042, 13.298], [5.859, 5.09, 8.954], [12.284, 5.232, 5.161], [11.937, 10.913, 5.474], [12.638, 10.682, 0.255], [4.048, 7.675, 3.57], [0.234, 13.658, 7.097], [11.633, 0.714, 13.354], [10.901, 8.198, 3.438], [8.6, 6.815, 10.898], [1.083, 6.035, 13.127], [2.881, 6.511, 7.874], [9.392, 12.491, 2.487], [6.02, 1.507, 12.604], [13.123, 13.311, 3.034], [0.346, 8.894, 7.959], [6.836, 1.331, 9.205], [10.244, 13.353, 9.718], [10.579, 1.927, 4.505], [12.973, 5.709, 8.51], [12.56, 8.138, 11.229], [2.676, 8.99, 13.7], [3.143, 2.905, 11.658], [5.762, 11.393, 12.198], [13.699, 11.741, 10.362], [6.046, 8.821, 9.347], [6.89, 2.942, 5.654]]}}, "run_times": ["melt and quench on a learned NEP in LAMMPS, and an anneal on PET-MAD-S 1.6, 6 runs (98 to 102 atoms): 1,529 to 1,783 s each on 4 vCPUs (AMD EPYC).", "r²SCAN+rVV10 relaxation in VASP, 6 runs (98 to 102 atoms): 498 to 1,572 s each on 16 vCPUs (AMD EPYC).", "r²SCAN response to a field in VASP, 3 runs (98 to 102 atoms): 1,123 to 2,366 s each on 16 vCPUs (AMD EPYC, Intel Xeon).", "r²SCAN+rVV10 force constants in VASP, 3 runs (98 to 102 atoms): 425 to 597 s each on 16 vCPUs (AMD EPYC, Intel Xeon).", "r²SCAN+rVV10 elastic constants in VASP, 6 runs (98 to 102 atoms): 703 to 1,461 s each on 16 vCPUs (AMD EPYC, Intel Xeon).", "HSE06 levels in VASP, 4 runs (98 to 102 atoms): 175 to 240 s each on 16 vCPUs (AMD EPYC).", "r²SCAN optical spectrum in VASP, 4 runs (98 to 102 atoms): 309 to 824 s each on 16 vCPUs (AMD EPYC, Intel Xeon).", "r²SCAN response to a field in VASP, with no result: 129 s on 16 vCPUs (AMD EPYC)."]}